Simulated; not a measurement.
{"title": "Electromigration: the electrons' wind on Mo as it jumps into a vacancy of Mo5Si3", "method": "Plane-wave PAW DFT, at 570 eV with a Fermi–Dirac smearing of 0.1 eV and no spin–orbit coupling, in a cell of 128 sites at the cold lattice. r²SCAN relaxed this named jump's ends, from shaken starts, and its path, by a nudged elastic band of five images that also tried three routes to the side, and searched its start and top for lower electronic states. Other routes through the crystal weren't searched here. On a spline through that band, and with no further relaxation, 9 images (half of them by symmetry) gave self-consistent Hamiltonians on 4×4×4 k-points, which the program projected on s, p and d orbitals on 2×2×2. The highest energy is that of a parabola through the top three. The wind is from our own script, and not from that program. It sets each Hamiltonian into the infinite crystal, solves for the scattered waves at the Fermi level (broadened by 0.06 eV) to all orders, fills them as a current would with one relaxation time for all, and sums their work on the atom and its yielding neighbours. Between images it interpolates the Hamiltonians by a cubic, and takes more points of that wherever the force peaks. PBEsol, RPBE and LAK take the same path, scaled to each one's own volume of the crystal, and start from the same spin state. This is a jump in the bulk, whereas atoms in a thin line mostly move along its boundaries and faces. LAK's energies aren't given.", "our tests": "From cells of 64 sites to ones of 108 or 125, r²SCAN's K changed by 1 to 11% for the own atoms of Al, Cu and Mo, by 9 µΩ·cm (over half of a value near zero) for Rh's, and by 40% for Ni in NiAl. From about 100 sites to twice as many, it changed by 7% for that jump and by 4% for one of Al in CuAl2. Twice as many images changed it by 2% or less for Mn in Cu and Nb in Al3Nb, by 3 and 12 µΩ·cm (17% and nearly all, of values near zero) for Ir in IrAl and Rh in RhSi, and by 6 to 48% for Co in Cu, Rh, Ir, W and Co2Si, whose electronic state seems to switch on the way. A band of 11 images changed it by at most 5% in five crooked jumps, and twice the broadening raised Mo's by 11%. On unrelaxed jumps in PBEsol, a rough second route through the program's own linear response gave the force at the top within about 15% in Cu and Al and 35% in Mo. The single relaxation time is untested, and matters most where electrons and holes nearly cancel.", "lab check": "This method missed its lab check. Against 14 firmly measured effective charges times resistivities, nearly all in noble or simple metals, the main method had the wrong sign in 1 (sodium, whose cold cell distorted), and erred by a factor of 1.7 on average, with a wrong sign counted as tenfold. Against 14 less certain ones it had the wrong sign in 4, and the factor was 3.3. In transition metals its sign was wrong in 3 of 4. Most measurements include the direct force, and laboratories differ severalfold. We found none for Ru, Mo, Rh, Ir, W or a compound.", "host": {"formula": "Mo5Si3", "structure": "W5Si3 type", "space group": "I4/mcm (140)", "a, b and c in r²SCAN, Å": [9.641, 9.641, 4.896]}, "jump": {"sites": "from the Mo site 4b to another", "length, Å": 2.45, "in units of a, b and c": [0.0, 0.0, -0.5], "its path, in r²SCAN": "With its copies this jump leads only along chains."}, "result": {"about": "K is the current's work over the whole jump, divided by the jump's length, the charge e and the current density. It's negative where the atom is pushed along the electrons' flow, towards the anode, and K over the metal's resistivity is the wind's part of this jump's effective charge Z*. The field's direct force isn't in it. An element's measured Z* combines all the jumps that carry it through the crystal, and a solute's also has the flow of vacancies around it.", "the wind's coefficient K, in µΩ·cm, for a current along the jump": {"r²SCAN": -216, "PBEsol": -231, "RPBE": -232, "LAK": -176}, "K with the Fermi level 0.05 eV lower and higher, in r²SCAN": [-130, -209], "direction": "As calculated, with the current along the jump, the wind pushes it along the electrons' flow in each method, and their range is 26% of their mean. K's real sign may be the opposite, since this method often had the wrong sign against the few, uncertain measurements in transition metals.", "the size of its mean force at 10 MA/cm², in r²SCAN, eV/µm": 0.22, "the highest energy over the start, with no current, eV": {"r²SCAN": 2.11, "PBEsol": 2.04, "RPBE": 1.94}, "rates": {"about": "The common logarithm of (kT/h) exp(−E/kT), per second, for this jump once the vacancy is there, with the highest energy as E. The prefactor is assumed, so it may be a power of ten or two off. In our tests, larger cells changed such barriers by up to 7%, or by up to about 2.5 powers of ten at 105 °C.", "105 °C": {"r²SCAN": -15.2, "PBEsol": -14.3, "RPBE": -13.0}, "400 °C": {"r²SCAN": -2.7, "PBEsol": -2.1, "RPBE": -1.4}}}, "along the path, in r²SCAN": {"the atom's progress along the jump at each image, Å": [0.16, 0.3, 0.56, 0.9, 1.22, 1.55, 1.88, 2.14, 2.29], "energy at each image, eV": [0.0, 0.19, 0.8, 1.75, 2.11, 1.75, 0.8, 0.19, 0.0], "K in each stretch between images, µΩ·cm": [-152, -205, -288, -282, -282, -288, -206, -151], "its nearest atoms in r²SCAN, Å": {"at the start": ["1 Mo at 2.50", "2 Si at 2.52", "2 Si at 2.63", "4 Mo at 2.96"], "at the top": ["2 Si at 2.40", "4 Mo at 2.85"]}, "the whole defect's resistivity, µΩ·cm per at.%": {"by our script, with Ziman's formula, along the jump": {"at the start": 54.9, "at the middle image": 89.7}, "at the start, as a mean over directions": {"by that formula": 52.2, "by the program's own solver, in r²SCAN": 43.6}}}, "series": ["The electrons' wind on the host atoms in conductors for wiring"], "structures, in r²SCAN": {"crystal": {"primitive vectors, Å": [[0.0, 0.0, -4.8957], [4.8207, -4.8207, -2.4479], [-4.8207, -4.8207, 2.4479]], "atoms, Å": ["Si 1.6124 -6.4331 -4.8957", "Si -1.6124 -6.4331 -2.4479", "Si 1.6124 -3.2083 -2.4479", "Si -1.6124 -3.2083 0", "Si 0 0 -3.6718", "Si 0 0 -1.2239", "Mo -2.6623 -5.5612 0", "Mo 2.6623 -4.0802 -4.8957", "Mo 0.7405 -7.483 -2.4479", "Mo -0.7405 -2.1584 -2.4479", "Mo 0.7405 -2.1584 -4.8957", "Mo 2.6623 -5.5612 -2.4479", "Mo -2.6623 -4.0802 -2.4479", "Mo -0.7405 -7.483 0", "Mo 0 -4.8207 -3.6718", "Mo 0 -4.8207 -1.2239"], "supercell, in primitive vectors": [[-1, 0, -2], [-1, 2, 0], [1, 1, -1]]}, "the jump's two sites, Å": [[-0.0, -4.8207, -3.6718], [-0.0, -4.8207, -6.1196]], "the atom and its nearest at the start, from its first site": ["Mo 0 0 -0.158", "Mo 0 0 2.346", "Si -1.544 1.545 -1.412", "Si 1.544 -1.545 -1.411", "Si -1.6 -1.602 1.181", "Si 1.601 1.602 1.182", "Mo -2.667 -0.726 -1.214", "Mo 2.667 0.727 -1.213", "Mo 0.727 2.667 -1.214", "Mo -0.727 -2.668 -1.213", "Mo -0.761 2.661 1.209", "Mo -2.66 0.761 1.209", "Mo 0.761 -2.661 1.21", "Mo 2.66 -0.761 1.21", "Si 1.544 1.545 -3.491", "Si -1.544 -1.545 -3.492", "Si -1.602 1.602 3.631", "Si 1.603 -1.603 3.63"], "the atom and its nearest at the top, from its first site": ["Mo 0.001 0 -1.224", "Si -1.697 1.697 -1.224", "Si 1.697 -1.697 -1.224", "Mo 2.748 0.766 -1.224", "Mo 0.766 2.748 -1.224", "Mo -2.748 -0.766 -1.224", "Mo -0.766 -2.748 -1.224", "Si 1.564 1.565 -3.493", "Si -1.564 -1.565 1.045", "Si -1.564 -1.565 -3.494", "Si 1.564 1.565 1.046", "Mo 0 -0.001 -4.684", "Mo 0 0.001 2.236", "Mo -0.725 2.641 -3.623", "Mo 2.642 -0.725 -3.623", "Mo -2.641 0.724 -3.623", "Mo 0.725 -2.641 1.175", "Mo -0.725 2.642 1.175", "Mo 2.641 -0.724 1.175", "Mo -2.641 0.725 1.175", "Mo 0.725 -2.642 -3.623"]}, "run_times": ["r²SCAN relaxation of the perfect crystal (16 atoms): 90 s on 8 vCPUs (Intel Xeon).", "r²SCAN relaxations and nudged elastic band in the DFT code (127 atoms): 17,241 s on 16 vCPUs (Intel Xeon).", "r²SCAN single points along a jump, with their models in local orbitals, in the DFT code (127 atoms): 2,490 s on 32 vCPUs (Intel Xeon).", "PBEsol stresses of the perfect crystal, for its volume, in the DFT code (16 atoms): 232 s on 8 vCPUs (Intel Xeon).", "PBEsol single points along a jump, with their models in local orbitals, in the DFT code (127 atoms): 1,443 s on 32 vCPUs (Intel Xeon).", "RPBE stresses of the perfect crystal, for its volume, in the DFT code (16 atoms): 235 s on 8 vCPUs (Intel Xeon).", "RPBE single points along a jump, with their models in local orbitals, in the DFT code (127 atoms): 1,056 s on 32 vCPUs (AMD EPYC).", "LAK stresses of the perfect crystal, for its volume, in the DFT code (16 atoms): 221 s on 8 vCPUs (AMD EPYC).", "LAK single points along a jump, with their models in local orbitals, in the DFT code (127 atoms): 1,751 s on 32 vCPUs (Intel Xeon).", "r²SCAN residual resistivity in the DFT code (127 atoms): 265 s on 16 vCPUs (AMD EPYC)."]}